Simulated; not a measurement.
{"formula": "Rb2CoI4", "space_group": "P2_1/m", "property": "infrared spectrum", "method": {"name": "r²SCAN+U+rVV10 (U = 2.3 eV on Co), from the harmonic vibrations at Γ and the Born charges, with those charges from Berry phases, and with the electronic permittivity in HSE06", "program": "dft", "known_error": "In our tests of r²SCAN on 200 measured infrared and Raman lines of 41 crystals, half of the frequencies were within 1.6% and nine in ten within 7%, soft ones worst, but no intensity was compared with a measurement; none of those tests was on a magnet."}, "notes": ["In our tests HSE06's electronic permittivity was 5% below the measured one in MnO, and 7 to 25% below PBEsol+U's in four oxides.", "By symmetry, the optical modes are 13Ag + 8Bg, seen in Raman spectra alone; and 7Au + 11Bu, seen in infrared spectra alone.", "Only a few kinds of bond are examined in naming a mode's motion, so it may also stretch others.", "The magnetic order has less symmetry than the atoms, and the modes are averaged over its domains, so any splitting that it causes is left out.", "The lines are at their harmonic, transverse frequencies. Stability away from Γ wasn't calculated. Intensities are areas, averaged over directions and for a mole of the formula as it's written. A relative one has the largest as 100, and is null where symmetry forbids the line. Brackets give the direction of the field that is absorbed. Only the main shares of the kinetic energy are given.", "The values leave out spin–orbit coupling.", "The remaining notes are on the crystal's structure and ground state.", "In our tests on five chlorides and bromides, the gap in r²SCAN with a U was up to 1.5 eV too narrow.", "With spin–orbit coupling a gap in r²SCAN+U+rVV10 is usually too narrow, so it needn't be nearer the real one than the gap without.", "r²SCAN+U+rVV10 can choose the wrong magnetic order, or give one to a crystal that really has none."], "caution": "Some of these results are doubtful; see the notes after them.", "structure": {"cell": {"a": 7.582, "b": 8.03, "c": 10.288, "beta": 109.76}, "sites": [["Rb", "2e", 0.1972, 0.25, 0.0377], ["Rb", "2e", 0.2972, 0.25, 0.5866], ["Co", "2e", 0.8014, 0.25, 0.2146], ["I", "2e", 0.5804, 0.25, 0.3607], ["I", "2e", 0.631, 0.25, 0.9459], ["I", "4f", 0.0242, 0.5056, 0.2792]], "relaxed_in": "r²SCAN+U+rVV10 (U = 2.3 eV on Co)", "starting_structure": "a measured one from the Crystallography Open Database"}, "values": {"infrared_active_lines": 18, "strongest_line_cm-1": 211, "its_intensity_km_per_mol": 60.0, "total_intensity_km_per_mol": 325, "highest_polar_longitudinal_frequency_cm-1": 220, "lines": [{"frequency_cm-1": 6, "symmetry": "Au (∥ b)", "relative_intensity": 27, "raman_active": false, "kinetic_energy": "I 69%, Rb 30%", "motion": "turns CoI₄ groups"}, {"frequency_cm-1": 15, "symmetry": "Bg", "relative_intensity": null, "raman_active": true, "kinetic_energy": "I 71%, Rb 29%", "motion": "turns CoI₄ groups"}, {"frequency_cm-1": 25, "symmetry": "Ag", "relative_intensity": null, "raman_active": true, "kinetic_energy": "I 66%, Rb 27%"}, {"frequency_cm-1": 27, "symmetry": "Bg", "relative_intensity": null, "raman_active": true, "kinetic_energy": "I 91%", "motion": "shifts CoI₄ groups"}, {"frequency_cm-1": 29, "symmetry": "Au (∥ b)", "relative_intensity": 0, "raman_active": false, "kinetic_energy": "I 99%", "motion": "turns CoI₄ groups"}, {"frequency_cm-1": 33, "symmetry": "Ag", "relative_intensity": null, "raman_active": true, "kinetic_energy": "I 75%, Rb 15%", "motion": "shifts CoI₄ groups"}, {"frequency_cm-1": 37, "symmetry": "Bg", "relative_intensity": null, "raman_active": true, "kinetic_energy": "I 63%, Rb 35%"}, {"frequency_cm-1": 41, "symmetry": "Au (∥ b)", "relative_intensity": 0, "raman_active": false, "kinetic_energy": "Rb 96%"}, {"frequency_cm-1": 41, "symmetry": "Ag", "relative_intensity": null, "raman_active": true, "kinetic_energy": "I 77%, Rb 15%"}, {"frequency_cm-1": 43, "symmetry": "Bg", "relative_intensity": null, "raman_active": true, "kinetic_energy": "I 77%, Rb 18%", "motion": "turns CoI₄ groups"}, {"frequency_cm-1": 44, "symmetry": "Bu (⊥ b)", "relative_intensity": 2, "raman_active": false, "kinetic_energy": "I 70%, Rb 29%"}, {"frequency_cm-1": 49, "symmetry": "Bu (⊥ b)", "relative_intensity": 4, "raman_active": false, "kinetic_energy": "I 65%, Rb 34%"}, {"frequency_cm-1": 49, "symmetry": "Ag", "relative_intensity": null, "raman_active": true, "kinetic_energy": "I 81%, Rb 17%", "motion": "bends CoI₄ groups"}, {"frequency_cm-1": 51, "symmetry": "Au (∥ b)", "relative_intensity": 2, "raman_active": false, "kinetic_energy": "I 95%", "motion": "bends CoI₄ groups"}, {"frequency_cm-1": 51, "symmetry": "Bg", "relative_intensity": null, "raman_active": true, "kinetic_energy": "Rb 79%, I 21%"}, {"frequency_cm-1": 55, "symmetry": "Ag", "relative_intensity": null, "raman_active": true, "kinetic_energy": "Rb 65%, I 29%"}, {"frequency_cm-1": 57, "symmetry": "Au (∥ b)", "relative_intensity": 9, "raman_active": false, "kinetic_energy": "I 67%, Rb 20%", "motion": "bends CoI₄ groups"}, {"frequency_cm-1": 59, "symmetry": "Bg", "relative_intensity": null, "raman_active": true, "kinetic_energy": "I 86%", "motion": "bends CoI₄ groups"}, {"frequency_cm-1": 63, "symmetry": "Bu (⊥ b)", "relative_intensity": 41, "raman_active": false, "kinetic_energy": "Rb 54%, I 39%"}, {"frequency_cm-1": 65, "symmetry": "Au (∥ b)", "relative_intensity": 35, "raman_active": false, "kinetic_energy": "I 73%, Rb 24%"}, {"frequency_cm-1": 65, "symmetry": "Bu (⊥ b)", "relative_intensity": 3, "raman_active": false, "kinetic_energy": "I 65%, Rb 22%", "motion": "bends CoI₄ groups"}, {"frequency_cm-1": 68, "symmetry": "Bg", "relative_intensity": null, "raman_active": true, "kinetic_energy": "I 66%, Rb 34%"}, {"frequency_cm-1": 68, "symmetry": "Ag", "relative_intensity": null, "raman_active": true, "kinetic_energy": "Rb 69%, I 29%"}, {"frequency_cm-1": 70, "symmetry": "Ag", "relative_intensity": null, "raman_active": true, "kinetic_energy": "Rb 79%, I 20%"}, {"frequency_cm-1": 72, "symmetry": "Bu (⊥ b)", "relative_intensity": 23, "raman_active": false, "kinetic_energy": "Rb 53%, I 47%"}, {"frequency_cm-1": 76, "symmetry": "Ag", "relative_intensity": null, "raman_active": true, "kinetic_energy": "I 85%", "motion": "bends CoI₄ groups"}, {"frequency_cm-1": 77, "symmetry": "Bu (⊥ b)", "relative_intensity": 60, "raman_active": false, "kinetic_energy": "Rb 75%, I 23%"}, {"frequency_cm-1": 82, "symmetry": "Ag", "relative_intensity": null, "raman_active": true, "kinetic_energy": "Rb 53%, I 43%"}, {"frequency_cm-1": 83, "symmetry": "Bu (⊥ b)", "relative_intensity": 12, "raman_active": false, "kinetic_energy": "I 69%, Rb 23%", "motion": "bends CoI₄ groups"}, {"frequency_cm-1": 93, "symmetry": "Bu (⊥ b)", "relative_intensity": 20, "raman_active": false, "kinetic_energy": "Rb 62%, I 38%"}, {"frequency_cm-1": 93, "symmetry": "Ag", "relative_intensity": null, "raman_active": true, "kinetic_energy": "I 49%, Rb 49%"}, {"frequency_cm-1": 129, "symmetry": "Ag", "relative_intensity": null, "raman_active": true, "kinetic_energy": "I 99%", "motion": "stretches Co–I symmetrically"}, {"frequency_cm-1": 129, "symmetry": "Bu (⊥ b)", "relative_intensity": 6, "raman_active": false, "kinetic_energy": "I 98%", "motion": "stretches Co–I symmetrically"}, {"frequency_cm-1": 200, "symmetry": "Ag", "relative_intensity": null, "raman_active": true, "kinetic_energy": "Co 75%, I 25%", "motion": "stretches Co–I antisymmetrically"}, {"frequency_cm-1": 202, "symmetry": "Au (∥ b)", "relative_intensity": 97, "raman_active": false, "kinetic_energy": "Co 75%, I 25%", "motion": "stretches Co–I antisymmetrically"}, {"frequency_cm-1": 202, "symmetry": "Bu (⊥ b)", "relative_intensity": 98, "raman_active": false, "kinetic_energy": "Co 75%, I 25%", "motion": "stretches Co–I antisymmetrically"}, {"frequency_cm-1": 203, "symmetry": "Bg", "relative_intensity": null, "raman_active": true, "kinetic_energy": "Co 75%, I 25%", "motion": "stretches Co–I antisymmetrically"}, {"frequency_cm-1": 210, "symmetry": "Ag", "relative_intensity": null, "raman_active": true, "kinetic_energy": "Co 76%, I 23%", "motion": "stretches Co–I antisymmetrically"}, {"frequency_cm-1": 211, "symmetry": "Bu (⊥ b)", "relative_intensity": 100, "raman_active": false, "kinetic_energy": "Co 76%, I 23%", "motion": "stretches Co–I antisymmetrically"}]}, "ground_state": {"method": "r²SCAN+U+rVV10", "program": "dft", "energy_above_hull_meV_per_atom": 0, "magnetic_order": "antiferromagnetic"}, "notes_on_the_results": {"notes": ["The second strongest line, at 202 cm⁻¹, is 98% as strong as the strongest, so a small error could make them change places.", "The Born charges, as means over directions and each element's atoms, are 1.24 for Rb, 1.52 for Co and −1.00 for I. A line's dipole needn't follow from the mean Born charges, since their principal values run from −1.65 to −0.72 for I.", "The polar mode at 6 cm⁻¹ is so soft that a small error in the forces would move it far.", "The lowest vibration at Γ, at 6 cm⁻¹, is too near zero to tell whether the crystal would distort.", "The remaining notes are on the crystal's structure and ground state.", "The ground state's band edges weren't searched for again with spin–orbit coupling, so its gap with that may be too wide."]}, "run_times": {"this_property": ["r²SCAN+U+rVV10 finite-difference Γ-point phonons with their ground state (28 atoms, 12 k-points, spin-polarised): 22 min on 16 vCPUs (AMD EPYC).", "r²SCAN+U+rVV10 single point with Berry-phase polarisation, 43 runs (28 atoms, 3×3×3 k-mesh, spin-polarised): 38 s to 2.6 min each on 16 vCPUs, summing to 74 min.", "HSE06 single point (28 atoms, 9 k-points, spin-polarised): 84 min on 16 vCPUs (AMD EPYC).", "HSE06 DFPT permittivity and Born charges with their ground state (28 atoms, 9 k-points, further k-points of its own for the field's response, spin-polarised): 55 min on 32 vCPUs (AMD EPYC).", "Together these used 78 vCPU-hours."]}}